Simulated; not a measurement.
{"formula": "Tl2TiGe3O9", "space_group": "P6_3/m", "property": "infrared spectrum", "method": {"name": "r²SCAN, from the harmonic vibrations at Γ and the Born charges", "program": "dft", "known_error": "In our tests of r²SCAN on 200 measured infrared and Raman lines of 41 crystals, half of the frequencies were within 1.6% and nine in ten within 7%, soft ones worst, but no intensity was compared with a measurement."}, "notes": ["By symmetry, the optical modes are 8Ag + 6E1g + 8E2g, seen in Raman spectra alone; 6Au + 8E1u, seen in infrared spectra alone; and 6Bg + 9Bu + 7E2u, seen in neither.", "Only a few kinds of bond are examined in naming a mode's motion, so it may also stretch others.", "The lines are at their harmonic, transverse frequencies. Stability away from Γ wasn't calculated. Intensities are areas, averaged over directions and for a mole of the formula as it's written. A relative one has the largest as 100, and is null where symmetry forbids the line. Brackets give the direction of the field that is absorbed. Only the main shares of the kinetic energy are given.", "The values leave out spin–orbit coupling.", "The remaining notes are on the crystal's structure and ground state.", "In a wide-gap oxide of Ti, V, Nb, Ta, Mo or W, the gap in r²SCAN is typically 0 to 15% below the measured edge of absorption, by our tests."], "caution": "Some of these results are doubtful; see the notes after them.", "values": {"infrared_active_lines": 14, "strongest_line_cm-1": 753, "its_intensity_km_per_mol": 3489, "total_intensity_km_per_mol": 14933, "highest_polar_longitudinal_frequency_cm-1": 892, "lines": [{"frequency_cm-1": 24, "symmetry": "E2u", "relative_intensity": null, "raman_active": false, "kinetic_energy": "Tl 99%"}, {"frequency_cm-1": 32, "symmetry": "E1g", "relative_intensity": null, "raman_active": true, "kinetic_energy": "Tl 89%"}, {"frequency_cm-1": 41, "symmetry": "E2g", "relative_intensity": null, "raman_active": true, "kinetic_energy": "Tl 97%"}, {"frequency_cm-1": 41, "symmetry": "E1u (⊥ c)", "relative_intensity": 10, "raman_active": false, "kinetic_energy": "Tl 50%, Ge 26%, O 21%"}, {"frequency_cm-1": 46, "symmetry": "Bg", "relative_intensity": null, "raman_active": false, "kinetic_energy": "Tl 100%"}, {"frequency_cm-1": 50, "symmetry": "Ag", "relative_intensity": null, "raman_active": true, "kinetic_energy": "Tl 99%"}, {"frequency_cm-1": 52, "symmetry": "Bu", "relative_intensity": null, "raman_active": false, "kinetic_energy": "Tl 98%"}, {"frequency_cm-1": 63, "symmetry": "Au (∥ c)", "relative_intensity": 0, "raman_active": false, "kinetic_energy": "Tl 50%, Ge 24%, O 19%"}, {"frequency_cm-1": 79, "symmetry": "E1g", "relative_intensity": null, "raman_active": true, "kinetic_energy": "O 61%, Ge 28%", "motion": "turns Ge₃O₉ groups"}, {"frequency_cm-1": 104, "symmetry": "Bg", "relative_intensity": null, "raman_active": false, "kinetic_energy": "O 74%, Ge 26%", "motion": "bends Ge₃O₉ groups"}, {"frequency_cm-1": 107, "symmetry": "E2u", "relative_intensity": null, "raman_active": false, "kinetic_energy": "O 81%", "motion": "turns Ge₃O₉ groups"}, {"frequency_cm-1": 110, "symmetry": "E2g", "relative_intensity": null, "raman_active": true, "kinetic_energy": "Ge 64%, O 33%", "motion": "shifts Ge₃O₉ groups"}, {"frequency_cm-1": 142, "symmetry": "Ag", "relative_intensity": null, "raman_active": true, "kinetic_energy": "Ge 70%, O 29%", "motion": "turns Ge₃O₉ groups"}, {"frequency_cm-1": 143, "symmetry": "Bu", "relative_intensity": null, "raman_active": false, "kinetic_energy": "Ge 76%, O 22%", "motion": "turns Ge₃O₉ groups"}, {"frequency_cm-1": 147, "symmetry": "E2u", "relative_intensity": null, "raman_active": false, "kinetic_energy": "Ge 42%, Ti 36%, O 22%"}, {"frequency_cm-1": 154, "symmetry": "Au (∥ c)", "relative_intensity": 4, "raman_active": false, "kinetic_energy": "O 93%", "motion": "bends Ge₃O₉ groups"}, {"frequency_cm-1": 171, "symmetry": "E1g", "relative_intensity": null, "raman_active": true, "kinetic_energy": "O 98%", "motion": "bends Ge₃O₉ groups"}, {"frequency_cm-1": 172, "symmetry": "E1u (⊥ c)", "relative_intensity": 0, "raman_active": false, "kinetic_energy": "Ge 45%, O 45%", "motion": "bends Ge₃O₉ groups"}, {"frequency_cm-1": 174, "symmetry": "E2u", "relative_intensity": null, "raman_active": false, "kinetic_energy": "O 91%", "motion": "bends Ge₃O₉ groups"}, {"frequency_cm-1": 198, "symmetry": "E2g", "relative_intensity": null, "raman_active": true, "kinetic_energy": "Ge 52%, O 47%", "motion": "bends Ge₃O₉ groups"}, {"frequency_cm-1": 219, "symmetry": "Ag", "relative_intensity": null, "raman_active": true, "kinetic_energy": "O 67%, Ge 33%", "motion": "bends Ge₃O₉ groups"}, {"frequency_cm-1": 221, "symmetry": "Bg", "relative_intensity": null, "raman_active": false, "kinetic_energy": "O 64%, Ge 36%", "motion": "shifts Ge₃O₉ groups"}, {"frequency_cm-1": 228, "symmetry": "E1u (⊥ c)", "relative_intensity": 56, "raman_active": false, "kinetic_energy": "O 54%, Ge 38%", "motion": "bends Ge₃O₉ groups"}, {"frequency_cm-1": 236, "symmetry": "Bu", "relative_intensity": null, "raman_active": false, "kinetic_energy": "O 77%, Ge 19%", "motion": "bends Ge₃O₉ groups"}, {"frequency_cm-1": 244, "symmetry": "Au (∥ c)", "relative_intensity": 47, "raman_active": false, "kinetic_energy": "O 74%, Ti 21%", "motion": "bends Ge₃O₉ groups"}, {"frequency_cm-1": 258, "symmetry": "E2g", "relative_intensity": null, "raman_active": true, "kinetic_energy": "O 77%, Ge 23%", "motion": "bends Ge₃O₉ groups"}, {"frequency_cm-1": 264, "symmetry": "Bu", "relative_intensity": null, "raman_active": false, "kinetic_energy": "Ge 46%, Ti 42%"}, {"frequency_cm-1": 290, "symmetry": "E1g", "relative_intensity": null, "raman_active": true, "kinetic_energy": "O 67%, Ge 33%", "motion": "bends Ge₃O₉ groups"}, {"frequency_cm-1": 299, "symmetry": "E2u", "relative_intensity": null, "raman_active": false, "kinetic_energy": "O 79%, Ti 19%", "motion": "bends Ge₃O₉ groups"}, {"frequency_cm-1": 304, "symmetry": "Bg", "relative_intensity": null, "raman_active": false, "kinetic_energy": "O 94%", "motion": "bends Ge₃O₉ groups"}, {"frequency_cm-1": 305, "symmetry": "E1u (⊥ c)", "relative_intensity": 9, "raman_active": false, "kinetic_energy": "O 72%, Ti 26%", "motion": "bends Ge₃O₉ groups"}, {"frequency_cm-1": 341, "symmetry": "Au (∥ c)", "relative_intensity": 5, "raman_active": false, "kinetic_energy": "O 57%, Ti 38%"}, {"frequency_cm-1": 356, "symmetry": "Ag", "relative_intensity": null, "raman_active": true, "kinetic_energy": "Ge 71%, O 29%", "motion": "bends Ge₃O₉ groups"}, {"frequency_cm-1": 361, "symmetry": "E2g", "relative_intensity": null, "raman_active": true, "kinetic_energy": "O 97%", "motion": "bends Ge₃O₉ groups"}, {"frequency_cm-1": 370, "symmetry": "E1g", "relative_intensity": null, "raman_active": true, "kinetic_energy": "O 82%, Ge 18%", "motion": "bends Ge₃O₉ groups"}, {"frequency_cm-1": 382, "symmetry": "E1u (⊥ c)", "relative_intensity": 54, "raman_active": false, "kinetic_energy": "O 50%, Ti 44%", "motion": "stretches Ti–O"}, {"frequency_cm-1": 396, "symmetry": "Bu", "relative_intensity": null, "raman_active": false, "kinetic_energy": "O 94%", "motion": "bends Ge₃O₉ groups"}, {"frequency_cm-1": 410, "symmetry": "E2u", "relative_intensity": null, "raman_active": false, "kinetic_energy": "O 44%, Ti 34%, Ge 22%", "motion": "bends Ge₃O₉ groups"}, {"frequency_cm-1": 427, "symmetry": "Au (∥ c)", "relative_intensity": 0, "raman_active": false, "kinetic_energy": "O 60%, Ti 21%, Ge 19%", "motion": "bends Ge₃O₉ groups"}, {"frequency_cm-1": 438, "symmetry": "Bu", "relative_intensity": null, "raman_active": false, "kinetic_energy": "Ti 45%, Ge 29%, O 26%"}, {"frequency_cm-1": 445, "symmetry": "Ag", "relative_intensity": null, "raman_active": true, "kinetic_energy": "O 96%", "motion": "bends Ge₃O₉ groups"}, {"frequency_cm-1": 468, "symmetry": "Bg", "relative_intensity": null, "raman_active": false, "kinetic_energy": "O 82%, Ge 18%", "motion": "bends Ge₃O₉ groups"}, {"frequency_cm-1": 485, "symmetry": "Ag", "relative_intensity": null, "raman_active": true, "kinetic_energy": "O 93%", "motion": "stretches Ge–O symmetrically"}, {"frequency_cm-1": 492, "symmetry": "Bu", "relative_intensity": null, "raman_active": false, "kinetic_energy": "O 87%", "motion": "stretches Ge–O symmetrically"}, {"frequency_cm-1": 504, "symmetry": "E2g", "relative_intensity": null, "raman_active": true, "kinetic_energy": "O 58%, Ge 42%", "motion": "stretches Ge–O"}, {"frequency_cm-1": 506, "symmetry": "E1u (⊥ c)", "relative_intensity": 42, "raman_active": false, "kinetic_energy": "O 56%, Ge 42%", "motion": "stretches Ge–O"}, {"frequency_cm-1": 738, "symmetry": "Au (∥ c)", "relative_intensity": 94, "raman_active": false, "kinetic_energy": "O 80%, Ge 20%", "motion": "stretches Ge–O antisymmetrically"}, {"frequency_cm-1": 753, "symmetry": "E1u (⊥ c)", "relative_intensity": 100, "raman_active": false, "kinetic_energy": "O 89%", "motion": "stretches Ge–O"}, {"frequency_cm-1": 758, "symmetry": "E2g", "relative_intensity": null, "raman_active": true, "kinetic_energy": "O 89%", "motion": "stretches Ge–O"}, {"frequency_cm-1": 775, "symmetry": "E2u", "relative_intensity": null, "raman_active": false, "kinetic_energy": "O 83%, Ge 17%", "motion": "stretches Ge–O antisymmetrically"}, {"frequency_cm-1": 779, "symmetry": "E1g", "relative_intensity": null, "raman_active": true, "kinetic_energy": "O 84%, Ge 16%", "motion": "stretches Ge–O antisymmetrically"}, {"frequency_cm-1": 796, "symmetry": "Bu", "relative_intensity": null, "raman_active": false, "kinetic_energy": "O 92%", "motion": "stretches Ge–O antisymmetrically"}, {"frequency_cm-1": 798, "symmetry": "Ag", "relative_intensity": null, "raman_active": true, "kinetic_energy": "O 92%", "motion": "stretches Ge–O antisymmetrically"}, {"frequency_cm-1": 838, "symmetry": "Bu", "relative_intensity": null, "raman_active": false, "kinetic_energy": "O 91%", "motion": "stretches Ge–O"}, {"frequency_cm-1": 880, "symmetry": "E2g", "relative_intensity": null, "raman_active": true, "kinetic_energy": "O 98%", "motion": "stretches Ge–O"}, {"frequency_cm-1": 885, "symmetry": "E1u (⊥ c)", "relative_intensity": 5, "raman_active": false, "kinetic_energy": "O 96%", "motion": "stretches Ge–O"}, {"frequency_cm-1": 910, "symmetry": "Ag", "relative_intensity": null, "raman_active": true, "kinetic_energy": "O 94%", "motion": "stretches Ge–O symmetrically"}, {"frequency_cm-1": 940, "symmetry": "Bg", "relative_intensity": null, "raman_active": false, "kinetic_energy": "O 86%", "motion": "stretches Ge–O antisymmetrically"}]}, "structure": {"cell": {"a": 6.991, "c": 10.364}, "sites": [["Tl", "4f", "1/3", "2/3", 0.0553], ["Ti", "2b", 0, 0, 0], ["Ge", "6h", 0.3669, 0.1221, 0.25], ["O", "6h", 0.476, 0.4108, 0.25], ["O", "12i", 0.0027, 0.7716, 0.6078]], "relaxed_in": "r²SCAN", "starting_structure": "a measured one from the Crystallography Open Database"}, "ground_state": {"method": "r²SCAN", "program": "dft", "energy_above_hull_meV_per_atom": 2, "magnetic_order": "none"}, "notes_on_the_results": {"notes": ["The second strongest line, at 738 cm⁻¹, is 94% as strong as the strongest, so a small error could make them change places.", "The Born charges, as means over directions and each element's atoms, are 1.86 for Tl, 6.12 for Ti, 3.76 for Ge and −2.35 for O. A line's dipole needn't follow from the mean Born charges, since their principal values run from 1.20 to 2.19 for Tl and from −4.02 to −1.47 for O."]}, "run_times": {"this_property": ["r²SCAN DFPT Γ-point phonons, permittivity and Born charges with their ground state (30 atoms, 48 k-points, further k-points of its own for the field's response): 3.6 min on 16 vCPUs (Intel Xeon)."]}}